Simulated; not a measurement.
{"material": "C2/m CuAl(001) on I4/mcm Ni₂B(101)", "family": "joints between two conductors", "design": {"substrate": "Ni2B", "film": "CuAl", "fit": 1}, "method": "One abrupt interface between two stoichiometric slabs in vacuum, at 0 K, with the film strained to the substrate. Indices are on the axes of each space group's standard setting. Each crystal was relaxed beforehand in r²SCAN+rVV10 in VASP. The learned potential PET-MAD ranked its faces and endings, and with D3 chose the arrangement, and but for magnetic metals and some other magnets set the film's thinning and inner displacements and each slab's far face, which DFT holds as they are. r²SCAN+rVV10 in our DFT code (PAW, 480 eV, dipole correction) relaxed up to 6 Å on each side of the interface, and the same atoms of each slab alone, for up to three pairs of endings. The values are those of the pair with the highest work of separation less the cost of its two cuts, which is the potential's less what the bare slabs gain in DFT.", "check_against_measurements": {"summary": "The works were compared with published values for 30 pairs. The 6 pairs of solid elements, whose values rest on estimated surface energies, were 0.27 J/m² off (root mean square), but the 24 of a metal on a carbide, nitride or boride, mostly measured as liquid drops and then raised by 28% (the median by which the solid metals' calculated surface energies exceed their liquids' measured surface tensions), were 1.3 J/m² too high on average, and their differences hardly beat predicting none (1.15 against 1.26 J/m²). The work functions of 41 faces, nearly all of elements, were 0.31 eV off, and 0.11 eV too low on average. Works between other compounds, and the distance, are unchecked. About a fifth of the library was added after this comparison: most of its magnets, ordered alloys and semimetals, every crystal of over 24 atoms, and those with Pr, Nd or a noble gas.", "properties": {"work of separation": {"bar": "missed, with an error in a change of 1.18 J/m², against a bar of 0.45 and 1.44 for predicting no change", "least_change_taken_as_resolved": "1.45 J/m²"}, "contact potential": {"bar": "missed, with an error in a change of 0.41 eV, against a bar of 0.30 and 0.82 for predicting no change", "least_change_taken_as_resolved": "0.45 eV"}}}, "warnings": ["Nothing tests how far the two crystals would react in time, or whether this interface could be grown. Other faces, endings or oxygen contents can give very different values."], "substrate": {"formula": "Ni2B", "space_group": "I4/mcm", "lattice_lengths_A": [4.922, 4.922, 4.195], "face": "(101)", "cells_in_the_ending": 1, "outer_planes_before_relaxing": "NiB, Ni at 0.5 Å, NiB at 1.7 Å, Ni at 2.1 Å", "on_the_relaxed_bare_face": "each element's outermost atom lies at a depth of 0.0 Å for Ni and 0.3 Å for B", "bare_work_function_eV": 4.98}, "film": {"formula": "CuAl", "space_group": "C2/m", "lattice_lengths_A": [11.932, 4.062, 6.834], "face": "(001)", "cells_in_the_ending": 1, "outer_planes_before_relaxing": "CuAl₂, Cu₂ at 1.3 Å, Al₂ at 2.7 Å", "on_the_relaxed_bare_face": "each element's outermost atom lies at a depth of 0.0 Å for Al and 0.0 Å for Cu", "note": "The lattice lengths are the unstrained crystal's, and the bare levels the strained film's.", "bare_work_function_eV": 4.01}, "fit": "2 cells of CuAl(001) on 3 of Ni₂B(101), with [010] along [1-1-1], in 47.8 Å² and 123 atoms; the film is strained by +2.8% and −4.2% in the plane and +0.8% along its normal", "values": {"work_of_separation_J_per_m2": 3.85, "shortest_distance_across_A": 2.2, "contact_potential_eV": -0.97}, "standard_errors": {}, "definitions": {"work_of_separation_J_per_m2": "The energy to part the interface into two relaxed slabs, with the film still strained.", "shortest_distance_across_A": "The shortest distance between an atom of the substrate and one of the film.", "contact_potential_eV": "The film's work function less the substrate's, on the bare faces that join."}, "search": ["the learned potential PET-MAD, with D3's dispersion, relaxed 48 placings of 3 pairs of endings, and has a work of separation of 4.05 J/m² for this one", "Ni₂B ends, before relaxing and in one cell of its face, in NiB, Ni at 0.5 Å, NiB at 1.7 Å, Ni at 2.1 Å", "CuAl ends, before relaxing and in one cell of its face, in CuAl₂, Cu₂ at 1.3 Å, Al₂ at 2.7 Å"], "other_endings": ["in the same DFT with CuAl ending in Cu₂, CuAl₂ at 1.3 Å, Cu₂ at 2.7 Å, which ranks 0.18 J/m² behind: contact potential −0.23 eV and work of separation 3.75 J/m², with a bare work function of 4.75 eV for CuAl and Cu–B nearest across (its joined cell's furthest atom, of Cu, moved 2.41 Å; less sure, for a rearranged joined cell)", "in the same DFT with CuAl ending in Cu₂, Al₂ at 1.4 Å, Al at 1.7 Å, Cu₂ at 3.0 Å, which ranks 0.19 J/m² behind: contact potential −0.51 eV and work of separation 3.65 J/m², with a bare work function of 4.47 eV for CuAl and Cu–B nearest across (its joined cell's furthest atom, of Cu, moved 1.36 Å; less sure, for a rearranged joined cell and a rearranged bare slab)"], "bonding": "shortest distance across 2.20 Å (Cu–B, the film's atom first); contacts within 1.17 times their covalent radii and 0.7 Å of both atoms' shortest: Cu–B 2.1 per nm² at 2.20 Å, Al–Ni 31.4 per nm² at 2.26–2.77 Å, Al–B 6.3 per nm² at 2.30–2.38 Å, Cu–Ni 16.8 per nm² at 2.40–2.84 Å", "structure": {"cell_A": [[4.064, 0.0, 0.0], [-0.816, 11.751, 0.0], [0.0, 0.0, 40.32]], "symbols": "Ni B Ni Ni B Ni Ni B Ni Ni B Ni Ni B Ni Ni B Ni Ni B Ni Ni B Ni Ni B Ni Ni B Ni Ni B Ni Ni B Ni Ni B Ni Ni B Ni Ni B Ni Ni B Ni Ni B Ni Ni B Ni Ni B Ni Ni B Ni Ni B Ni Cu Cu Al Al Al Cu Cu Al Cu Al Cu Cu Al Al Al Cu Cu Al Cu Al Cu Cu Al Al Al Cu Cu Al Cu Al Cu Cu Al Al Al Cu Cu Al Cu Al Cu Cu Al Al Al Cu Cu Al Cu Al Cu Cu Al Al Al Cu Cu Al Cu Al", "substrate_atoms": 63, "positions_from_the_learned_potential_A": [[1.99, 3.55, 6.69], [1.9, 1.46, 6.93], [-0.09, 1.91, 7.09], [2.86, 0.1, 8.16], [0.81, 0.63, 8.43], [1.85, 2.43, 8.75], [3.85, 1.89, 9.8], [0.81, 3.71, 10.04], [1.77, 0.29, 10.31], [1.76, 2.38, 11.39], [3.79, 2.88, 11.65], [3.73, 0.79, 11.91], [1.68, 0.22, 13.0], [2.72, 2.04, 13.25], [0.7, 2.54, 13.51], [3.66, 0.71, 14.56], [1.62, 1.22, 14.89], [2.71, 3.03, 15.12], [0.72, 2.51, 16.35], [0.56, 0.44, 16.33], [2.64, 0.93, 16.72], [3.07, 7.47, 6.69], [2.98, 5.38, 6.93], [0.99, 5.82, 7.09], [-0.13, 4.02, 8.16], [1.9, 4.55, 8.43], [2.94, 6.35, 8.75], [0.87, 5.8, 9.8], [1.9, 7.63, 10.04], [2.85, 4.21, 10.31], [2.84, 6.3, 11.39], [0.81, 6.8, 11.65], [0.75, 4.71, 11.91], [2.76, 4.13, 12.97], [-0.29, 5.98, 13.21], [1.76, 6.5, 13.49], [0.67, 4.63, 14.49], [2.68, 5.14, 14.8], [-0.32, 6.95, 15.05], [1.71, 6.43, 16.2], [1.63, 4.4, 16.27], [3.68, 4.9, 16.58], [0.09, 11.39, 6.69], [0.0, 9.29, 6.93], [2.08, 9.74, 7.09], [0.96, 7.93, 8.16], [2.98, 8.46, 8.43], [-0.05, 10.27, 8.75], [1.95, 9.72, 9.8], [2.98, 11.55, 10.04], [-0.13, 8.13, 10.31], [-0.14, 10.21, 11.39], [1.89, 10.72, 11.65], [1.84, 8.62, 11.91], [-0.22, 8.09, 12.97], [0.8, 9.9, 13.24], [2.84, 10.38, 13.52], [1.71, 8.57, 14.57], [-0.33, 9.06, 14.9], [0.76, 10.85, 15.16], [2.8, 10.25, 16.41], [2.68, 8.24, 16.3], [0.61, 8.53, 16.74], [3.48, 2.11, 33.63], [1.36, 3.73, 33.58], [2.79, 11.67, 32.45], [1.47, 1.74, 32.39], [3.34, 3.92, 32.05], [1.59, 0.08, 30.72], [3.5, 1.69, 30.72], [1.23, 5.24, 29.48], [3.36, 3.81, 29.44], [1.41, 2.4, 29.43], [1.57, 0.1, 28.18], [3.49, 1.7, 28.1], [3.34, 3.77, 26.85], [2.8, 11.6, 26.63], [1.46, 1.82, 26.41], [1.31, 3.89, 25.16], [3.22, 5.48, 25.08], [3.4, 3.19, 23.82], [1.45, 1.78, 23.8], [3.57, 0.36, 23.78], [1.29, 3.98, 22.52], [3.21, 5.63, 22.43], [1.41, 1.71, 21.41], [3.28, 3.83, 20.96], [2.86, 11.55, 21.0], [3.29, 1.81, 19.8], [1.23, 3.39, 19.73], [1.17, 1.29, 18.5], [2.67, 11.43, 18.66], [2.9, 3.16, 17.79], [1.04, 7.99, 33.63], [2.99, 9.6, 33.58], [1.16, 5.79, 32.45], [3.1, 7.62, 32.39], [0.9, 9.79, 32.05], [3.21, 5.95, 30.72], [1.06, 7.56, 30.72], [2.85, 11.11, 29.48], [0.92, 9.69, 29.44], [3.03, 8.27, 29.43], [3.2, 5.97, 28.18], [1.05, 7.57, 28.1], [0.9, 9.64, 26.85], [1.18, 5.73, 26.63], [3.08, 7.69, 26.41], [2.93, 9.76, 25.16], [0.78, 11.36, 25.08], [0.96, 9.07, 23.82], [3.08, 7.65, 23.8], [1.13, 6.23, 23.78], [2.94, 9.71, 22.49], [0.8, 11.28, 22.48], [3.16, 7.66, 21.0], [1.03, 9.66, 20.6], [1.19, 5.72, 20.76], [1.2, 7.62, 19.3], [3.16, 9.1, 18.91], [3.43, 6.79, 17.94], [1.46, 5.27, 18.28], [0.74, 10.54, 17.74]], "relaxed_positions_A": [[1.99, 3.55, 6.69], [1.9, 1.46, 6.93], [-0.09, 1.91, 7.09], [2.86, 0.1, 8.16], [0.81, 0.63, 8.43], [1.85, 2.43, 8.75], [3.85, 1.89, 9.8], [0.81, 3.71, 10.04], [1.77, 0.29, 10.31], [1.76, 2.38, 11.39], [3.79, 2.88, 11.65], [3.73, 0.79, 11.91], [1.68, 0.22, 13.0], [2.71, 2.05, 13.25], [0.69, 2.54, 13.51], [3.66, 0.71, 14.57], [1.63, 1.23, 14.89], [2.71, 3.03, 15.12], [0.7, 2.53, 16.34], [0.58, 0.45, 16.33], [2.65, 0.93, 16.74], [3.07, 7.47, 6.69], [2.98, 5.38, 6.93], [0.99, 5.82, 7.09], [-0.13, 4.02, 8.16], [1.9, 4.55, 8.43], [2.94, 6.35, 8.75], [0.87, 5.8, 9.8], [1.9, 7.63, 10.04], [2.85, 4.21, 10.31], [2.84, 6.3, 11.39], [0.81, 6.8, 11.65], [0.75, 4.71, 11.91], [2.76, 4.13, 12.97], [-0.28, 5.98, 13.22], [1.75, 6.5, 13.49], [0.67, 4.64, 14.5], [2.68, 5.15, 14.8], [-0.34, 6.96, 15.07], [1.7, 6.41, 16.21], [1.63, 4.38, 16.29], [3.68, 4.87, 16.59], [0.09, 11.39, 6.69], [0.0, 9.29, 6.93], [2.08, 9.74, 7.09], [0.96, 7.93, 8.16], [2.98, 8.46, 8.43], [-0.05, 10.27, 8.75], [1.95, 9.72, 9.8], [2.98, 11.55, 10.04], [-0.13, 8.13, 10.31], [-0.14, 10.21, 11.39], [1.89, 10.72, 11.65], [1.84, 8.62, 11.91], [-0.22, 8.09, 12.98], [0.81, 9.9, 13.24], [2.85, 10.38, 13.52], [1.72, 8.57, 14.59], [-0.31, 9.06, 14.9], [0.78, 10.86, 15.15], [2.81, 10.28, 16.4], [2.68, 8.24, 16.33], [0.64, 8.55, 16.74], [3.45, 2.12, 33.71], [1.33, 3.73, 33.67], [2.75, 11.67, 32.53], [1.44, 1.75, 32.47], [3.31, 3.92, 32.14], [1.56, 0.08, 30.81], [3.47, 1.7, 30.81], [1.19, 5.25, 29.56], [3.32, 3.82, 29.52], [1.38, 2.4, 29.51], [1.54, 0.11, 28.26], [3.46, 1.7, 28.18], [3.3, 3.77, 26.94], [2.77, 11.61, 26.71], [1.43, 1.82, 26.49], [1.27, 3.89, 25.24], [3.19, 5.49, 25.17], [3.36, 3.2, 23.91], [1.42, 1.78, 23.89], [3.54, 0.36, 23.87], [1.27, 3.99, 22.61], [3.19, 5.69, 22.46], [1.39, 1.71, 21.46], [3.28, 3.83, 21.05], [2.8, 11.57, 21.1], [3.28, 1.82, 19.87], [1.24, 3.41, 19.78], [1.13, 1.33, 18.5], [2.65, 11.43, 18.75], [2.93, 3.16, 17.86], [1.01, 8.0, 33.71], [2.95, 9.61, 33.67], [1.13, 5.8, 32.53], [3.06, 7.62, 32.47], [0.87, 9.8, 32.14], [3.18, 5.96, 30.81], [1.03, 7.57, 30.81], [2.82, 11.12, 29.56], [0.88, 9.7, 29.52], [3.0, 8.28, 29.51], [3.16, 5.98, 28.26], [1.02, 7.58, 28.18], [0.86, 9.65, 26.94], [1.15, 5.73, 26.71], [3.05, 7.7, 26.49], [2.9, 9.77, 25.24], [0.75, 11.36, 25.17], [0.92, 9.08, 23.91], [3.04, 7.66, 23.89], [1.1, 6.24, 23.87], [2.9, 9.69, 22.56], [0.77, 11.27, 22.55], [3.11, 7.71, 20.96], [0.96, 9.73, 20.56], [1.17, 5.74, 20.8], [1.13, 7.64, 19.32], [3.05, 9.06, 18.73], [3.44, 6.76, 17.92], [1.44, 5.26, 18.29], [0.74, 10.58, 17.74]], "largest_force_eV_per_A": 0.022}, "run_times": ["structure search with the learned potential PET-MAD and D3 (123 atoms): 293 s on 16 vCPUs (AMD EPYC).", "r²SCAN+rVV10 relaxation of a slab in our DFT code, 7 runs (60 to 123 atoms): 59 to 314 s each on 16 vCPUs (AMD EPYC).", "r²SCAN+rVV10 single point of a slab in our DFT code, 7 runs (60 to 123 atoms): 65 to 379 s each on 16 vCPUs (AMD EPYC)."]}